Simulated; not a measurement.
{"formula": "Sr5As4", "space_group": "Cmce", "property": "phonon spectrum", "method": {"name": "harmonic phonons by finite displacements in r²SCAN+rVV10", "program": "The DFT code for the forces and phonopy 4.13 for the interpolation, with our own scripts for the force constants and sums", "known_error": "In our tests of r²SCAN on insulators without moments, the highest optical frequency at Γ, without any longitudinal shift, was typically 1.3% from the measured one (91 crystals) and the entropy at 298 K 1.2% (62), with nine in ten within about 6 and 4%, but one soft polar mode was 30% too low."}, "notes": ["The force constants are from frozen waves at 6 distinct wavevectors, on a superlattice that is at least 16 Å across.", "The LO–TO splitting is from Born charges and ε∞ found by perturbation theory with r²SCAN.", "The sums over the modes are given whether or not the crystal survives to each temperature, and leave out anharmonicity and thermal expansion.", "An instability between the calculated wavevectors could be missed, as could a weak one to a uniform strain.", "The Debye temperature is that of a Debye spectrum with the same mean frequency, and can lie far from the usual one, which rests on the sound waves.", "The dispersion's lines are in the reciprocal axes of the conventional cell, and run from Γ up to the wave that doubles the primitive cell. A point with * is interpolated, which is least sure for the lowest branches, and can make a real mode imaginary. At ζ = 0 the longitudinal modes have their shift for that direction.", "Wavevectors q are in the reciprocal axes of the conventional cell."], "caution": "The crystal's structure or ground state is in some doubt; see the notes after the results.", "structure": {"cell": {"a": 16.074, "b": 8.116, "c": 8.156}, "sites": [["Sr", "4a", 0, 0, 0], ["Sr", "16g", 0.1468, 0.1683, 0.3367], ["As", "8d", 0.1968, 0, 0], ["As", "8f", 0, 0.1105, 0.6103]], "relaxed_in": "r²SCAN+rVV10", "starting_structure": "a calculated one from the Open Quantum Materials Database"}, "values": {"has_imaginary_modes": false, "highest_frequency_cm-1": 221, "optical_frequencies_at_gamma_cm-1": [49, 52, 66, 70, 77, 83, 87, 87, 91, 93, 93, 94, 95, 100, 100, 100, 101, 102, 102, 105, 107, 107, 109, 112, 118, 123, 125, 126, 126, 129, 132, 133, 134, 135, 142, 143, 144, 145, 146, 149, 151, 155, 156, 156, 158, 163, 164, 164, 168, 218, 221], "frequencies_at_zone_boundary_cm-1": {"q = (1, 0, 0)": [17, 49, 52, 54, 58, 68, 69, 69, 77, 78, 84, 93, 93, 94, 94, 96, 97, 100, 102, 103, 104, 105, 106, 107, 107, 107, 108, 112, 113, 118, 123, 125, 125, 127, 130, 137, 140, 141, 144, 144, 149, 151, 152, 154, 154, 159, 160, 166, 166, 167, 174, 183, 218, 221], "q = (0, 0, 1/2)": [38, 38, 49, 49, 66, 66, 70, 70, 81, 81, 84, 84, 89, 89, 97, 97, 102, 102, 103, 103, 103, 103, 106, 106, 110, 110, 114, 114, 114, 114, 124, 124, 132, 132, 136, 136, 138, 138, 144, 144, 148, 148, 152, 152, 155, 155, 161, 161, 164, 164, 178, 178, 220, 220], "q = (1/2, 1/2, 0)": [44, 44, 56, 56, 68, 68, 74, 74, 76, 76, 88, 88, 91, 91, 93, 93, 97, 97, 100, 100, 104, 104, 106, 106, 108, 108, 113, 113, 116, 116, 124, 124, 129, 129, 134, 134, 140, 140, 146, 146, 149, 149, 151, 151, 155, 155, 158, 158, 164, 164, 185, 185, 220, 220], "q = (1, 0, 1/2)": [54, 54, 61, 61, 63, 63, 73, 73, 76, 76, 80, 80, 90, 90, 98, 98, 101, 101, 103, 103, 104, 104, 105, 105, 112, 112, 113, 113, 117, 117, 117, 117, 120, 120, 136, 136, 142, 142, 143, 143, 144, 144, 150, 150, 155, 155, 163, 163, 171, 171, 179, 179, 220, 220], "q = (1/2, 1/2, 1/2)": [59, 59, 60, 60, 67, 67, 76, 76, 78, 78, 82, 82, 85, 85, 90, 90, 92, 92, 94, 94, 104, 104, 105, 105, 108, 108, 118, 118, 124, 124, 126, 126, 128, 128, 129, 129, 142, 142, 143, 143, 153, 153, 156, 156, 157, 157, 160, 160, 164, 164, 177, 177, 220, 220]}, "dispersion_cm-1": {"(ζ, 0, 0)": {"ζ = 0": [0, 0, 0, 49, 52, 66, 70, 77, 83, 87, 89, 91, 93, 93, 94, 95, 100, 100, 100, 101, 102, 102, 105, 107, 107, 109, 112, 118, 123, 125, 126, 129, 132, 133, 134, 135, 137, 142, 143, 144, 145, 146, 151, 155, 156, 156, 158, 163, 164, 164, 168, 190, 218, 221], "ζ = 1/2*": [17, 27, 44, 48, 55, 64, 69, 72, 75, 83, 90, 91, 92, 93, 95, 96, 98, 100, 101, 102, 103, 104, 105, 107, 109, 112, 115, 117, 118, 119, 123, 124, 125, 127, 133, 140, 140, 142, 143, 143, 148, 149, 149, 153, 155, 159, 161, 165, 165, 166, 169, 188, 218, 221], "ζ = 1": [17, 49, 52, 54, 58, 68, 69, 69, 77, 78, 84, 93, 93, 94, 94, 96, 97, 100, 102, 103, 104, 105, 106, 107, 107, 107, 108, 112, 113, 118, 123, 125, 125, 127, 130, 137, 140, 141, 144, 144, 149, 151, 152, 154, 154, 159, 160, 166, 166, 167, 174, 183, 218, 221]}, "(0, ζ, 0)": {"ζ = 0": [0, 0, 0, 49, 52, 69, 70, 77, 83, 87, 87, 91, 93, 93, 94, 95, 100, 100, 100, 101, 102, 102, 105, 107, 107, 109, 112, 118, 125, 126, 126, 127, 129, 132, 133, 134, 135, 142, 143, 145, 146, 149, 151, 155, 155, 156, 157, 158, 164, 164, 168, 193, 218, 221], "ζ = 1/2*": [38, 40, 61, 62, 63, 74, 74, 75, 77, 80, 80, 82, 87, 91, 93, 93, 99, 100, 100, 101, 104, 104, 104, 106, 108, 110, 111, 113, 116, 121, 123, 124, 129, 129, 130, 134, 135, 143, 145, 148, 148, 149, 151, 154, 155, 155, 158, 158, 159, 170, 183, 185, 220, 220], "ζ = 1": [17, 49, 52, 54, 58, 68, 69, 69, 77, 78, 84, 93, 93, 94, 94, 96, 97, 100, 102, 103, 104, 105, 106, 107, 107, 107, 108, 112, 113, 118, 123, 125, 125, 127, 130, 137, 140, 141, 144, 144, 149, 151, 152, 154, 154, 159, 160, 166, 166, 167, 174, 183, 218, 221]}, "(0, 0, ζ)": {"ζ = 0": [0, 0, 0, 52, 55, 66, 70, 77, 83, 87, 87, 91, 93, 94, 94, 95, 100, 100, 100, 102, 102, 102, 105, 107, 107, 109, 112, 118, 123, 126, 126, 129, 129, 132, 134, 135, 138, 142, 144, 145, 146, 149, 151, 153, 155, 156, 158, 163, 164, 164, 168, 186, 218, 221], "ζ = 1/4*": [21, 27, 43, 50, 54, 68, 71, 72, 77, 82, 82, 93, 93, 95, 96, 96, 99, 100, 102, 103, 104, 104, 106, 107, 108, 111, 113, 116, 117, 119, 128, 130, 131, 133, 135, 135, 136, 138, 143, 145, 147, 147, 148, 148, 159, 159, 161, 162, 163, 166, 169, 184, 219, 220], "ζ = 1/2": [38, 38, 49, 49, 66, 66, 70, 70, 81, 81, 84, 84, 89, 89, 97, 97, 102, 102, 103, 103, 103, 103, 106, 106, 110, 110, 114, 114, 114, 114, 124, 124, 132, 132, 136, 136, 138, 138, 144, 144, 148, 148, 152, 152, 155, 155, 161, 161, 164, 164, 178, 178, 220, 220]}}, "density_of_states": {"bin_width_cm-1": 20, "percent_of_modes": [0, 1, 5, 11, 17, 20, 15, 18, 8, 2, 2, 2]}, "mean_frequency_cm-1": 118, "mean_frequency_by_element_cm-1": {"Sr": 110, "As": 127}, "debye_temperature_of_the_mean_frequency_K": 226, "widest_gap_cm-1": 25, "branch_groups": [{"branches": 52, "range_cm-1": [0, 193], "kinetic_energy_percent": {"Sr": 58, "As": 42}}, {"branches": 2, "range_cm-1": [218, 221], "kinetic_energy_percent": {"As": 99}}], "zero_point_energy_meV_per_atom": 21.9, "vibrational_free_energy_meV_per_atom": {"50 K": 21, "100 K": 15, "200 K": -10, "298 K": -47, "600 K": -206, "1000 K": -475}, "vibrational_entropy_J_per_K_mol_atoms": {"50 K": 5.6, "100 K": 16.4, "200 K": 31.5, "298 K": 41.0, "600 K": 58.2, "1000 K": 70.9}, "isochoric_heat_capacity_J_per_K_mol_atoms": {"50 K": 11.1, "100 K": 19.5, "200 K": 23.4, "298 K": 24.2, "600 K": 24.8, "1000 K": 24.9}, "isochoric_specific_heat_at_298_K_J_per_g_K": 0.295, "mean_on_site_force_constant_N_per_m": {"Sr": 69, "As": 80}, "rms_displacement_along_one_axis_at_298_K_Å": {"Sr": 0.105, "As": 0.102}, "rms_displacement_along_one_axis_at_0_K_Å": {"Sr": 0.045, "As": 0.045}, "rms_displacement_by_axis_at_298_K_Å": {"Sr": {"a": 0.1, "b": 0.11, "c": 0.105}, "As": {"a": 0.101, "b": 0.102, "c": 0.103}}}, "ground_state": {"method": "r²SCAN+rVV10", "program": "dft", "energy_above_hull_meV_per_atom": 0, "magnetic_order": "none"}, "notes_on_the_results": {"notes": ["The optical frequencies at Γ are without the shift of the longitudinal modes, which takes none above the highest.", "The zone's boundary is listed only where a wave doubles the cell. The softest mode there has 67% of its kinetic energy on Sr and 33% on As. Sr moves furthest.", "The remaining notes are on the crystal's structure and ground state.", "At its size, the gap in r²SCAN+rVV10 is typically 20 to 40% too narrow, by our tests, and can be under half the real one."]}, "run_times": {"this_property": ["r²SCAN+rVV10 single point, 73 runs: from 22 s (18 atoms, 128 k-points) to 5.2 min (36 atoms, 64 k-points) on 16 vCPUs, summing to 2.0 h.", "r²SCAN DFPT permittivity and Born charges with their ground state (18 atoms, 48 k-points, further k-points of its own for the field's response): 79 s on 16 vCPUs (Intel Xeon).", "phonopy, phonon spectrum and thermal properties from given force constants (18 atoms): 7 s on 4 vCPUs (Intel Xeon).", "phonopy, phonon density of states from given force constants (18 atoms): 3 s on 4 vCPUs (Intel Xeon).", "phonopy, phonon dispersion from given force constants (18 atoms): 2 s on 4 vCPUs (Intel Xeon).", "Together these used 32 vCPU-hours."]}}